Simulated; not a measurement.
{"formula": "BaSe2", "space_group": "I4_1/amd", "property": "relaxed structure and formation energy", "method": {"name": "r²SCAN+rVV10", "program": "dft", "known_error": "On layered crystals in our tests, it missed measured formation enthalpies by 0.08 eV per atom and volumes by 1.9% on average. Its competing phases and elements may have used any of our builds. Put on one zero, their energies agreed within 0.13 meV per atom in nine of ten, but about one magnetic run in fifty ended in another state."}, "notes": ["A learned potential took the relaxation's first steps, and DFT finished it. No distortion of lower symmetry was looked for, except any that an order of spins or orbitals brings, so the crystal may be unstable against one.", "The hull is built from a list of measured and predicted phases of these elements, in the same method. Most of those were relaxed by a learned potential and then loosely by DFT, which in a few left the potential's cell as it was.", "The formation energy is relative to bcc Ba and trigonal Se."], "caution": "Some of these results are doubtful; see the notes after them.", "values": {"formation_energy_eV_per_atom": -1.58, "energy_above_hull_meV_per_atom": 63, "cohesive_energy_eV_per_atom": 4.12, "band_gap_eV": 0.96, "gap_is_direct": false, "least_direct_gap_eV": 1.5, "density_g_per_cm3": 4.97, "volume_Å3_per_atom": 32.86, "magnetic_order": "none", "dimensions_of_bonding": 2, "is_polar": false, "nearest_neighbours_Å": {"Se–Se": 2.43, "Ba–Se": 3.35}, "neighbours": {"Ba": "8 Se at 3.35 Å", "Se": "1 Se at 2.43 Å and 4 Ba at 3.35 Å"}, "lowest_mixture_of_other_formulas": [{"formula": "BaSe3", "space_group": "P-42_1m", "share_of_atoms": 0.667, "formation_energy_eV_per_atom": -1.266, "structure_is_from": "the Materials Project"}, {"formula": "BaSe", "space_group": "Fm-3m", "share_of_atoms": 0.333, "formation_energy_eV_per_atom": -2.395, "structure_is_from": "the Materials Project"}], "energy_above_that_mixture_meV_per_atom": 63}, "measured": ["Measured on BaSe2 (ThC2 type, C2/c): density 4.94 g/cm³ (X-ray diffraction).", "Measured on BaSe2 (C2/c): volume 33.10 Å³/atom (diffraction)."], "structure": {"origin_choice": 2, "cell": {"a": 4.408, "c": 20.291}, "sites": [["Ba", "4a", 0, 0.75, 0.125], ["Se", "8e", 0, 0.25, 0.3151]], "relaxed_in": "r²SCAN+rVV10", "before_relaxation": {"source": "a calculated one from the Alexandria database", "space_group": "I4_1/amd", "origin_choice": 2, "cell": {"a": 4.462, "c": 20.842}, "sites": [["Ba", "4a", 0, 0.75, 0.125], ["Se", "8e", 0, 0.25, 0.3159]]}}, "notes_on_the_results": {"notes": ["Through its 8 Se, Ba shares faces with 4 Ba, and edges with 4 Ba.", "The strongest bonds, judged by their lengths, form layers, and the shortest contact between those is Se–Se at 3.44 Å.", "Another structure of this formula, a measured one (COD 7221479) in space group C2/c, lies 52 meV per atom below the crystal. That structure has a formation energy of −1.632 eV per atom and 33.0 Å³ per atom, and is listed with 6 atoms in its primitive cell. On its own mesh of k-points, that structure's gap is 1.0 eV in r²SCAN+rVV10.", "No moments survive from a start with parallel spins.", "The band gap is indirect, from a point near k = (0.37, 0, 1) to Γ. The least direct gap lies at a point near k = (0, 0, 0.18). Here k is in the reciprocal axes of the conventional cell.", "At its size, the gap in r²SCAN+rVV10 is typically 20 to 40% too narrow, by our tests, and can be under half the real one."]}, "run_times": {"relaxation_and_ground_state": ["The learned potential PET-MAD, first guess at the structure, which DFT may not use (6 atoms): 11 s on 4 vCPUs (AMD EPYC).", "r²SCAN+rVV10 single point (6 atoms, 75 k-points, spin-polarised): 25 s on 4 vCPUs (Intel Xeon).", "r²SCAN+rVV10 relaxation, 2 runs (6 atoms): 8 s (75 k-points, 6 steps) and 14 s (100 k-points, 4 steps) on 4 vCPUs (AMD EPYC).", "r²SCAN+rVV10 relaxation (6 atoms, 243 k-points, 2 steps): 6 s on 16 vCPUs (AMD EPYC).", "r²SCAN+rVV10 single point with band energies, 3 runs (6 atoms, 147 k-points): from 8 s (bands at 17 k-points) to 29 s (bands at 66 k-points) on 4 vCPUs, summing to 47 s.", "Together these used 8.6 vCPU-minutes."]}}